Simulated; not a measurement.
{"property": "XPS core-level shifts at a defect", "host": "α-Al₂O₃", "formula": "Al2O3", "space_group": "R-3c", "defect": "an interstitial Fe", "symbol": "Fe_i(+2)", "charge": 2, "series": ["Core-level shifts of the host's atoms around an interstitial guest in α-Al₂O₃"], "method": "Every value is calculated by DFT, and not measured, in the plane-wave PAW program VASP 6.6.1. The cell has 190 sites, on a lattice from r²SCAN in our DFT code, with one mean-value k-point, a cutoff of 410 eV and the PAW files Al_GW, Fe and O. The start is the lowest state of this charge in an earlier search of many sites, shapes and spins, in r²SCAN and HSE06. Its relaxation is in the meta-GGA r²SCAN, as a closed shell. That state's bonds, charges and core levels are used to choose at most three atoms, within 5.5 Å of the defect. On that structure, r²SCAN, the screened hybrid HSE06 and the GGA PBEsol give each one's binding energy as the difference of two total energies (ΔSCF), without and with a whole core hole. Its electron leaves the cell, the valence electrons relax, and the atoms and the other core electrons are held. The hole has no spin, and there is no spin–orbit coupling. Such an energy holds a constant of the PAW file, so only its shift is given, from a reference in the same supercell. Our own code aligns each cell with the perfect one by its far atoms' core levels, and takes out the potential of a charged defect's images, as Kumagai and Oba's point charges (Phys. Rev. B 89, 195205) in the crystal's calculated static permittivity. Bader charges are from critic2, with the smooth valence density summed in the whole density's basins, so they can differ from all-electron ones. The warm-ups start from neutral atoms' density, which in a charged cell draws a harmless warning from VASP's mixer (BRMIX).", "definitions": "A positive shift is to a higher binding energy. It's that between two peaks of one sample, with one Fermi level, in the limit of few defects. A defect that moves the Fermi level also moves all the peaks together, which isn't counted. A charged defect's own potential is counted, with no screening by free carriers or by a nearby defect of the other sign. The initial-state part is from the Kohn–Sham core level in the ground state, and the screening part is the rest, which is negative where the electrons screen the hole better than at the reference. The final state is the one that an SCF with a closed shell reached, and there are no satellites, widths or intensities. Few atoms lie beside a dilute defect, so a shift doesn't show that its peak could be seen. A small v is a vacancy.", "lab_check": "This method missed its lab check, whose mark was a mean miss of 25%. On 36 shifts of a host's atom with one or two known bonds changed, r²SCAN's mean miss was 0.63 eV, or 56% of the measured shifts' mean size (59% in HSE06 and 52% in PBEsol). Of the 34 that were measured at 0.3 eV or more, it gave 33 the right sign and 1 almost no shift, but it gave the smaller shift of Si–H in silicon the wrong sign. All are lines of O, C, Si, Ge or As, so no metal's line was checked, and none was measured at a lone defect in a bulk crystal. They are of the same bond at a surface, at an interface or in a film, where its strain, screening and charge differ. Our shift was too large in 13 of the 14 where our defect was charged (mostly O–H), and too small in 15 of the 22 where it was neutral. On 6 shifts between two forms of a guest, mostly in heavily doped or implanted samples, r²SCAN's mean miss was 2.55 eV (89%), with every sign right. Most of that miss is from two shifts in SiO₂ between forms of opposite charge, which it made about 2.5 times too large.", "known_error": "In our tests in r²SCAN, a cell about twice as large moved 35 shifts at 16 charged defects by a mean 0.02 eV (1.5% of their mean size) and at most 0.08, and 12 shifts at 6 neutral ones by a mean 0.04 eV (6%) and at most 0.15, at a deep defect in silicon. A cutoff of 600 eV with harder PAW files for the light elements moved 20 shifts by a mean 0.01 eV (0.7%). Like atoms' core levels in the perfect cells differ by up to 0.04 eV, and mostly by under 0.01, so a shift of under 0.1 eV means little. Searching 47 defects again, with three times the random moves, found a state that was over 0.1 eV lower at 5 of their 154 stable charges (3%), all in oxides.", "notes": ["In the search for starts, another spin was too close to this closed shell to tell which is lower.", "Fe's own line isn't given, as this defect is the reference for Fe's other forms in this crystal.", "In our tests on a few gas molecules, the frozen core of this PAW file for Al put two Al 2p shifts a mean 0.15 eV (12%) off all-electron ΔSCF's in PySCF."], "lines": [{"line": "O 1s", "atom": "O6", "which": "the O whose bonds the defect changes most, or one of several such, which is on or near a site of its own, 2.0 Å from the nearest part of the defect", "neighbours_in_r²SCAN": "4 Al at 1.89 to 2.06 Å and 1 Fe at 1.95 Å", "Bader_charge_in_r²SCAN_e": -1.57, "against": "the line of O in the perfect crystal", "shift_eV": {"r²SCAN": 1.28, "HSE06": 1.32, "PBEsol": 1.26}, "agreement_between_methods": "The three methods agree on the sign. They span 0.06 eV, or 5% of their mean size.", "parts_in_r²SCAN_eV": {"initial_state": 1.65, "screening": -0.37}, "alignment_and_images_included_in_r²SCAN_eV": 0.73, "reference_sites_in_r²SCAN": [{"neighbours": "4 Al at 1.86 to 1.97 Å", "Bader_charge_e": -1.67}]}, {"line": "Al 2p", "atom": "Al9", "which": "the Al whose bonds the defect changes most, or one of several such, which is on or near a site of its own, 2.2 Å from the nearest part of the defect", "neighbours_in_r²SCAN": "6 O at 1.83 to 1.98 Å and 1 Fe at 2.22 Å", "Bader_charge_in_r²SCAN_e": 2.49, "against": "the line of Al in the perfect crystal", "shift_eV": {"r²SCAN": 0.83, "HSE06": 0.89, "PBEsol": 0.75}, "agreement_between_methods": "The three methods agree on the sign. They span 0.14 eV, or 17% of their mean size.", "parts_in_r²SCAN_eV": {"initial_state": 1.01, "screening": -0.18}, "alignment_and_images_included_in_r²SCAN_eV": 0.73, "reference_sites_in_r²SCAN": [{"neighbours": "6 O at 1.86 to 1.97 Å", "Bader_charge_e": 2.51}]}], "structure_in_r²SCAN": {"shape": "One Fe lies between the sites, with 6 O at 1.95 Å and 2 Al at 2.22 Å.", "largest_force_eV_per_Å": 0.02, "nearest_and_most_shifted_atoms": {"columns": "atom, x, y and z (Å from the defect's middle), Bader charge (e), and initial-state shift (eV; Al 2p and O 1s) from its own site in the perfect crystal, or for one of the defect's own atoms from its reference", "rows": ["Fe1 0.000 0.000 0.000 +0.96 –", "O2 0.868 -1.373 -1.081 -1.57 +1.65", "O3 -0.868 1.373 1.081 -1.57 +1.65", "O4 0.755 1.438 -1.081 -1.57 +1.65", "O5 -0.755 -1.438 1.081 -1.57 +1.65", "O6 1.623 0.066 1.081 -1.57 +1.65", "O7 -1.623 -0.065 -1.081 -1.57 +1.65", "Al8 0.000 0.000 -2.221 +2.49 +1.01", "Al9 0.000 0.000 2.222 +2.49 +1.01", "Al10 -0.017 -2.817 -0.245 +2.51 +0.85", "Al11 2.432 -1.423 0.247 +2.51 +0.85", "Al12 -2.449 -1.394 0.246 +2.51 +0.85", "Al13 2.449 1.395 -0.245 +2.51 +0.85", "Al14 -2.432 1.424 -0.246 +2.51 +0.85", "Al15 0.017 2.818 0.247 +2.51 +0.85", "O16 3.095 -0.124 -1.083 -1.67 +0.80"]}, "primitive_cell_Å": ["-4.7596 0.0000 0.0000", "2.3798 -4.1219 0.0000", "-2.3798 1.3740 4.3321"], "supercell_matrix": [[-2, -3, -1], [0, 2, -1], [3, 0, -1]], "nearest_image_Å": 12.7}, "run_times": ["r²SCAN relaxation in VASP, with core levels and a triplet's single point (191 atoms): 1,215 s on 16 vCPUs (AMD EPYC).", "r²SCAN relaxation of the perfect cell in VASP, with core levels and Bader charges (190 atoms): 284 s on 16 vCPUs (AMD EPYC).", "r²SCAN single point in VASP, and its Bader charges in critic2, 2 runs (190 to 191 atoms): 226 to 302 s each on 16 vCPUs (AMD EPYC).", "r²SCAN single points without a core hole and with each, in VASP, from a semilocal warm-up, 3 runs (190 to 191 atoms): 305 to 746 s each on 16 vCPUs (AMD EPYC).", "HSE06 single point without a core hole, in VASP, from a semilocal warm-up, 2 runs (190 to 191 atoms): 979 to 1,062 s each on 16 vCPUs (AMD EPYC, Intel Xeon).", "HSE06 single point with a core hole, in VASP, from a semilocal warm-up, 4 runs (190 to 191 atoms): 749 to 1,419 s each on 16 vCPUs (AMD EPYC, Intel Xeon).", "PBEsol single points without a core hole and with each, in VASP, from a semilocal warm-up, 3 runs (190 to 191 atoms): 177 to 464 s each on 16 vCPUs (AMD EPYC).", "PBEsol single point without a core hole, in VASP, from a semilocal warm-up (190 atoms): 63 s on 16 vCPUs (Intel Xeon)."]}